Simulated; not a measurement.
{"formula": "Cu2Zn4Al", "space_group": "Cmmm", "property": "electric field gradients and quadrupole couplings", "method": {"name": "r²SCAN", "program": "dft", "known_error": "In our tests on 74 crystals, 83 quadrupole couplings of various elements lay typically 10% from the measured ones, and within 25% four times in five, though small ones can be far off."}, "notes": ["The gradients are for atoms at rest. Vzz is the tensor's principal value of largest size. A coupling is the size of eQVzz/h, for the isotope's tabulated quadrupole moment Q (Stone, IAEA, INDC(NDS)-0833, 2021). A site's number counts its element's sites in the structure's order."], "caution": "Some of these results are doubtful; see the notes after them.", "structure": {"cell": {"a": 4.122, "b": 16.831, "c": 2.707}, "sites": [["Cu", "4i", 0, 0.0699, 0], ["Zn", "4i", 0, 0.3469, 0], ["Zn", "4j", 0, 0.2017, 0.5], ["Al", "2c", 0.5, 0, 0.5]], "relaxed_in": "r²SCAN", "starting_structure": "a calculated one from the Alexandria database"}, "values": {"sites": {"Cu": {"Vzz_1e21_V_per_m2": -2.51, "asymmetry": 0.54, "Vzz_axis": "along b (towards a neighbouring Cu)", "isotope": "63Cu", "quadrupole_coupling_size_MHz": 13.4, "highest_NQR_line_MHz": 7.0}, "Zn1": {"Vzz_1e21_V_per_m2": -3.36, "asymmetry": 0.26, "isotope": "67Zn", "quadrupole_coupling_size_MHz": 9.9, "highest_NQR_line_MHz": 2.93}, "Zn2": {"Vzz_1e21_V_per_m2": 0.54, "asymmetry": 0.35, "isotope": "67Zn", "quadrupole_coupling_size_MHz": 1.59, "highest_NQR_line_MHz": 0.467}, "Al": {"Vzz_1e21_V_per_m2": 1.29, "asymmetry": 0.29, "isotope": "27Al", "quadrupole_coupling_size_MHz": 4.57, "highest_NQR_line_MHz": 1.35}}}, "ground_state": {"method": "r²SCAN", "program": "dft", "energy_above_hull_meV_per_atom": 69, "magnetic_order": "none"}, "notes_on_the_results": {"notes": ["By Löwdin's projections, Cu's d orbitals hold 9.78 electrons, and dxy + dx²−y² − (dxz + dyz)/2 − dz² is 0.00, with z along the axis of Vzz. These counts move charge from anions to cations, so they compare only between sites with like neighbours, and to about 0.03 electron. A positive imbalance makes Vzz more positive, but uneven p orbitals, which aren't counted, often outweigh it.", "At Zn1, Zn2 and Al, a coarser mesh of k-points may change the gradient by up to a quarter, or by 0.04 × 10²¹ V/m² where it is small."]}, "run_times": {"this_property": ["r²SCAN single point with electric field gradients, 2 runs (7 atoms): 15 s (2,052 k-points) and 35 s (4,352 k-points) on 16 vCPUs (Intel Xeon).", "r²SCAN single point (7 atoms, 864 k-points): 56 s on 4 vCPUs (Intel Xeon).", "Together these used 17 vCPU-minutes."]}}